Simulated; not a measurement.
{"formula": "Ca14Si19", "space_group": "R-3c", "property": "relaxed structure and formation energy", "method": {"name": "r²SCAN", "program": "dft", "known_error": "On alloys and other crystals with few anions or none in our tests, it missed measured formation enthalpies by 0.05 eV per atom and volumes by 1.5% on average. Its competing phases and elements may have used one too. Put on one zero, their energies agreed within 0.13 meV per atom in nine of ten, but about one magnetic run in fifty ended in another state."}, "notes": ["A learned potential took the relaxation's first steps, and DFT finished it. No distortion of lower symmetry was looked for, except any that an order of spins or orbitals brings, so the crystal may be unstable against one.", "The hull is built from a list of measured and predicted phases of these elements, in the same method. Most of those were relaxed by a learned potential and then loosely by DFT, which in a few left the potential's cell as it was.", "A label such as Ca1 counts that element's sites, in the structure's order.", "The formation energy is relative to fcc Ca and diamond Si.", "Our list of phases has no other structure of this formula, so none was compared."], "caution": "Some of these results are doubtful; see the notes after them.", "values": {"formation_energy_eV_per_atom": -0.526, "energy_above_hull_meV_per_atom": 3, "cohesive_energy_eV_per_atom": 4.1, "band_gap_eV": 0.0, "states_at_fermi_level_per_eV_per_atom": 0.22, "unenhanced_sommerfeld_coefficient_mJ_per_K2_per_mol_of_atoms": 0.51, "density_g_per_cm3": 2.46, "volume_Å3_per_atom": 22.39, "magnetic_order": "none", "dimensions_of_bonding": 3, "is_polar": false, "nearest_neighbours_Å": {"Si–Si": 2.34, "Ca–Si": 2.9}, "neighbours": {"Ca1": "6 Si at 3.23 Å and 8 Ca (6 at 3.60 and 2 at 3.75 Å)", "Ca2": "9 Si (3 at 3.11, 3 at 3.25 and 3 at 3.46 Å) and 5 Ca (1 at 3.75, 1 at 3.77 and 3 at 3.84 Å)", "Ca3": "10 Si at 2.94 to 3.29 Å and 4 Ca at 3.77 Å", "Ca4": "9 Si at 2.90 to 3.13 Å and 6 Ca (2 at 3.74, 2 at 3.77 and 2 at 3.84 Å)", "Ca5": "9 Si at 2.97 to 3.40 Å and 3 Ca (1 at 3.60 and 2 at 3.63 Å)", "Si1": "3 Si at 2.53 Å and 7 Ca (1 at 2.94, 3 at 3.14 and 3 at 3.40 Å)", "Si2 and Si4": "3 Si at 2.34 to 2.39 Å and 6 Ca at 3.02 to 3.25 Å", "Si3 and Si5": "2 Si at 2.34 to 2.53 Å (119° apart) and 7 Ca at 2.90 to 3.46 Å"}, "lowest_mixture_of_other_formulas": [{"formula": "Ca3Si4", "space_group": "P6_3/m", "share_of_atoms": 0.955, "formation_energy_eV_per_atom": -0.534, "structure_is_from": "the Materials Project"}, {"formula": "CaSi2", "space_group": "R-3m", "share_of_atoms": 0.045, "formation_energy_eV_per_atom": -0.431, "structure_is_from": "the Materials Project"}], "energy_above_that_mixture_meV_per_atom": 3}, "measured": ["The measured enthalpy of formation is −0.46 ± 0.024 eV per atom, at 298 K, from vapour pressures by Knudsen effusion, taken here to be of the form with space group R-3c (Brutti et al., Journal of Alloys and Compounds, 2001).", "A measured enthalpy of formation is usually for about 298 K, and from the elements in their standard states. It includes zero-point motion and the heat that the compound and its elements take up from 0 K, which a calculated formation energy leaves out.", "Measured: formation enthalpy -1465 kJ/mol, or -0.4602 eV/atom (powder, 298 K, Knudsen effusion mass spectrometry and microbalance).", "Measured: formation enthalpy -1465 kJ/mol (powder, 298 K, Knudsen effusion mass spectrometry and microbalance)."], "structure": {"cell": {"a": 8.647, "c": 68.459}, "sites": [["Ca", "6b", 0, 0, 0], ["Ca", "12c", 0, 0, 0.0548], ["Ca", "12c", 0, 0, 0.1099], ["Ca", "18e", 0.2498, 0, 0.25], ["Ca", "36f", 0.0044, 0.2445, 0.187], ["Si", "12c", 0, 0, 0.1528], ["Si", "12c", 0, 0, 0.219], ["Si", "18e", 0.5854, 0, 0.25], ["Si", "36f", 0.0104, 0.2801, 0.7199], ["Si", "36f", 0.0235, 0.4288, 0.809]], "relaxed_in": "r²SCAN", "before_relaxation": {"source": "a calculated one from the Materials Project", "space_group": "R-3c", "cell": {"a": 8.671, "c": 68.569}, "sites": [["Ca", "6b", 0, 0, 0], ["Ca", "12c", 0, 0, 0.0548], ["Ca", "12c", 0, 0, 0.11], ["Ca", "18e", 0.2496, 0, 0.25], ["Ca", "36f", 0.0038, 0.2445, 0.187], ["Si", "12c", 0, 0, 0.153], ["Si", "12c", 0, 0, 0.219], ["Si", "18e", 0.5839, 0, 0.25], ["Si", "36f", 0.0112, 0.2809, 0.7199], ["Si", "36f", 0.0228, 0.4284, 0.8091]]}}, "notes_on_the_results": {"notes": ["The states at the Fermi level are averaged over about 0.1 eV. Its bands overlap so little that this average may be what gives it most of them, so they and the Sommerfeld coefficient are only rough.", "The relaxed crystal is itself among the listed phases, one from the Materials Project, and the Materials Project or the COD lists a sample in its space group.", "No moments survive from a start with parallel spins.", "Any gap is under 0.05 eV, as the valence and conduction bands touch or nearly do. They are at most 0.04 eV apart."]}, "run_times": {"relaxation_and_ground_state": ["The learned potential PET-MAD, first guess at the structure, which DFT may not use (66 atoms): 13 s on 4 vCPUs (Intel Xeon).", "r²SCAN single point, 4 runs (66 atoms): from 16 s (32 k-points, light settings) to 55 s (32 k-points, spin-polarised, light settings) on 16 vCPUs (AMD EPYC), summing to 2.7 min.", "r²SCAN relaxation (66 atoms, 49 k-points, 5 steps): 40 s on 16 vCPUs (AMD EPYC).", "r²SCAN single point with band energies, 3 runs (66 atoms, 49 k-points): from 43 s (bands at 11 k-points) to 91 s (bands at 40 k-points) on 16 vCPUs (AMD EPYC), summing to 3.4 min.", "Together these used 1.8 vCPU-hours."]}}